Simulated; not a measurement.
{"formula": "BaAcNpO6", "space_group": "P-31c", "property": "band gap", "method": {"name": "HSE06, without phonons or spin–orbit coupling, but for the values that name the coupling", "program": "dft", "known_error": "In our three tests on gaps that end in an empty f level, HSE06 without spin–orbit coupling lay 0 to 1.1 eV above the measured optical gap."}, "notes": ["The change that spin–orbit coupling makes to the gap is from HSE06 made self-consistent with it."], "structure": {"cell": {"a": 6.281, "c": 9.809}, "sites": [["Ba", "2b", 0, 0, 0], ["Ac", "2c", "1/3", "2/3", 0.25], ["Np", "2d", "2/3", "1/3", 0.25], ["O", "12i", 0.0554, 0.3996, 0.6411]], "relaxed_in": "r²SCAN", "starting_structure": "a calculated one from the Alexandria database"}, "values": {"band_gap_eV": 3.1, "gap_type": "direct", "valence_top_at": "M", "conduction_bottom_at": "M", "least_direct_gap_eV": 3.1, "band_gap_with_spin_orbit_eV": 2.75, "gap_type_with_spin_orbit": "indirect, but nearly direct", "least_direct_gap_with_spin_orbit_eV": 2.77}, "ground_state": {"method": "r²SCAN", "program": "dft", "energy_above_hull_meV_per_atom": 109, "band_gap_eV": 1.41, "band_gap_with_spin_orbit_eV": 1.12, "magnetic_order": "none"}, "notes_on_the_results": {"notes": ["The conduction bands are as low at Γ, to within 0.01 eV."]}, "run_times": {"this_property": ["HSE06 single point with band energies, 2 runs (18 atoms): 69 s (18 k-points, bands at 1 k-point) and 3.6 min (48 k-points, bands at 3 k-points) on 32 vCPUs (Intel Xeon).", "HSE06+SOC single point with band energies (18 atoms, 18 k-points, bands at 1 k-point): 6.6 min on 32 vCPUs (Intel Xeon).", "Together these used 6.1 vCPU-hours."]}}